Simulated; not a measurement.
{"formula": "BaCu2RhF8", "space_group": "C2/m", "property": "relaxed structure and formation energy", "method": {"name": "r²SCAN+U (U = 3 eV on Cu)", "program": "dft", "known_error": "On oxides, oxysalts and halides of mono- and divalent Cu in our tests, each left out of the fit of its elements' energies, it missed measured formation enthalpies by 0.02 eV per atom on average. Its competing phases and elements may have used any of our builds. Put on one zero, their energies agreed within 0.13 meV per atom in nine of ten, but about one magnetic run in fifty ended in another state."}, "notes": ["A learned potential took the relaxation's first steps, and DFT finished it. No distortion of lower symmetry was looked for, except any that an order of spins or orbitals brings, so the crystal may be unstable against one.", "The hull is built from a list of measured and predicted phases of these elements, in the same method. Most of those were relaxed by a learned potential and then loosely by DFT, which in a few left the potential's cell as it was.", "The energies of the metals with a U, and of O₂, F₂ and Cl₂, each have a shift that is fitted to measured formation enthalpies.", "The states at the Fermi level are averaged over about 0.1 eV.", "A label such as F1 counts that element's sites, in the structure's order.", "The formation energy is relative to bcc Ba, Cu's fitted energy, fcc Rh and F₂'s fitted energy.", "Our list of phases has no other structure of this formula, so none was compared.", "r²SCAN+U can choose the wrong magnetic order, or give one to a crystal that really has none."], "caution": "Some of these results are doubtful; see the notes after them.", "structure": {"cell": {"a": 8.061, "b": 5.446, "c": 7.857, "beta": 94.02}, "sites": [["Ba", "2a", 0, 0, 0], ["Cu", "4i", 0.3289, 0, 0.6997], ["Rh", "2c", 0, 0, 0.5], ["F", "4i", 0.241, 0, 0.4694], ["F", "4i", 0.3229, 0, 0.9392], ["F", "8j", 0.0197, 0.2354, 0.6936]], "relaxed_in": "r²SCAN+U (U = 3 eV on Cu)", "before_relaxation": {"source": "a calculated one from the Alexandria database", "space_group": "C2/m", "cell": {"a": 8.191, "b": 5.731, "c": 7.932, "beta": 92.79}, "sites": [["Ba", "2a", 0, 0, 0], ["Cu", "4i", 0.3338, 0, 0.7054], ["Rh", "2c", 0, 0, 0.5], ["F", "4i", 0.2433, 0, 0.4798], ["F", "4i", 0.3199, 0, 0.9437], ["F", "8j", 0.0085, 0.2296, 0.6942]]}}, "values": {"formation_energy_eV_per_atom": -2.268, "energy_above_hull_meV_per_atom": 166, "band_gap_eV": 0.0, "states_at_fermi_level_per_eV_per_atom": 0.51, "unenhanced_sommerfeld_coefficient_mJ_per_K2_per_mol_of_atoms": 1.21, "density_g_per_cm3": 5.01, "volume_Å3_per_atom": 14.34, "magnetic_order": "ferromagnetic", "kind_of_order_is_decided_in_this_method": false, "net_moment_μB_per_formula_unit": 1.0, "dimensions_of_bonding": 3, "is_polar": false, "nearest_neighbours_Å": {"Cu–F": 1.89, "Rh–F": 1.97, "Ba–F": 2.68}, "neighbours": {"Ba": "10 F (2 at 2.68, 4 at 2.74 and 4 at 3.10 Å)", "Cu": "4 F (1 at 1.89, 1 at 1.90 and 2 at 2.11 Å) [CuF₄, with angles of 86, 95, 102 and 157°]", "Rh": "6 F (2 at 1.97 and 4 at 1.99 Å) [RhF₆ octahedron, angles 80 to 100°]", "F1": "1 Cu at 1.90 Å and 1 Rh at 1.97 Å (Cu–F–Rh 101°)", "F2": "1 Cu at 1.89 Å and 3 Ba (1 at 2.68 and 2 at 3.10 Å)", "F3": "1 Rh at 1.99 Å, 1 Cu at 2.11 Å (Rh–F–Cu 116°) and 1 Ba at 2.74 Å"}, "shortest_distances_of_other_pairs_Å": {"Cu–Rh": 2.98, "Ba–Cu": 3.67, "Ba–Rh": 3.93}, "lowest_mixture_of_other_formulas": [{"formula": "BaRhF5", "space_group": "P2_12_12_1", "share_of_atoms": 0.389, "formation_energy_eV_per_atom": -2.925, "structure_is_by_analogy": true}, {"formula": "CuF2", "space_group": "P2_1/c", "share_of_atoms": 0.292, "formation_energy_eV_per_atom": -1.878, "structure_is_from": "the Materials Project"}, {"formula": "Ba2Cu5F14", "space_group": "C2/c", "share_of_atoms": 0.292, "formation_energy_eV_per_atom": -2.567, "structure_is_from": "the Materials Project"}, {"formula": "Rh", "share_of_atoms": 0.028}], "energy_above_that_mixture_meV_per_atom": 166}, "notes_on_the_results": {"notes": ["Through its 10 F, Ba shares edges with 6 Ba, 4 Cu and 2 Rh, and corners with 2 Cu. Through its 4 F, Cu shares edges with 2 Ba, and corners with 1 Ba and 3 Rh. Through its 6 F, Rh shares edges with 2 Ba, and corners with 6 Cu.", "The magnetic order is undecided, since the lowest states are too close to rank with confidence.", "Occupations of the d shells' natural orbitals, out of 1 for each spin, with U = 3 eV on Cu: Cu, majority 1.00 × 4, 0.98 and minority 1.00 × 3, 0.99, 0.58.", "The electrons with a U may settle in several states, and this is the lowest that a search found in this cell.", "Its Fermi level lies about 0.4 eV above a gap of about 0.8 eV, with 1 electron between them for every 12 atoms, and about 0.2 eV below a gap of about 1.1 eV, with 1 hole between them for every 12 atoms.", "The crystal comes out as a metal with its U, which suits insulators: a U favours moments, and an order of charges or orbitals that would open a gap can be missed."]}, "run_times": {"relaxation_and_ground_state": ["The learned potential PET-MAD, first guess at the structure, which DFT may not use (12 atoms): 15 s on 4 vCPUs (AMD EPYC).", "r²SCAN+U single point, 5 runs (12 atoms): from 8 s (30 k-points, spin-polarised, light settings) to 18 s (63 k-points, spin-polarised) on 4 vCPUs (AMD EPYC), summing to 61 s.", "r²SCAN+U single point, 18 runs (spin-polarised): from 7 s (12 atoms, 144 k-points, light settings) to 60 s (24 atoms, 288 k-points) on 16 vCPUs (AMD EPYC), summing to 5.6 min.", "r²SCAN+U search for the lowest filling of the orbitals, 2 runs (12 atoms, 18 k-points, spin-polarised, light settings): 13 to 52 s each on 4 vCPUs (AMD EPYC).", "r²SCAN+U relaxation (12 atoms, 240 k-points, spin-polarised, 8 steps): 37 s on 16 vCPUs (AMD EPYC).", "r²SCAN+U single point with band energies, 2 runs (12 atoms, 576 k-points, spin-polarised): 26 s (bands at 21 k-points) and 43 s (bands at 316 k-points) on 16 vCPUs (AMD EPYC).", "Together these used 2.1 vCPU-hours."]}}